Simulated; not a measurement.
{"material": "amorphous SiO₂/largely crystalline HfO₂ with an oxide layer of 75% Tc and 25% Be", "family": "dipole layers between amorphous silica and largely crystalline hafnia", "design": {"dopant": "Be", "codopant": "Tc", "share": 75}, "added_cations_1e14_per_cm2": {"Be": 1.81, "Tc": 5.44}, "method": "Learned potentials made this structure. NEP89 quenched the two films, and PET-MAD relaxed them, and then, with every mass set to 25 u, melted the middle of the stack at 5000 K, held it at 3200 K for 4.5 ps, cooled it to 1400 K in 9 ps and then to 100 K, and relaxed it. r²SCAN at 500 eV (PAW, Γ point, dipole correction) then relaxed it for up to 12 steps, towards 0.12 eV/Å. Atoms tagged 0 stayed where the potentials put them, and those tagged 2 moved as one body. The undoped stacks' and crystalline oxides' values were calculated beforehand in the DFT code, with the same PAW files. A threshold shift is the vacuum step of a blank, which is the same stack with a layer of HfO₂, less this stack's. In trials with Tc alone, no chain of bonds joined the silica to the hafnia in 8 of 11 cells. The shift of such a cell is that of two separate faces with the oxide between them, and not of a bonded gate stack.", "check_against_measurements": "This method missed its check: for six elements, differences between mean shifts were 0.32 V off, where 0.25 was allowed and predicting no change gives 0.44. That supports a large change's direction, and not its size. The other quantities are unchecked. No measured shift was compared for Be. No measured shift was compared for Tc.", "limits": "There is no silicon channel, gate metal or fixed charge, and the layer was put at the interface by hand. The potentials have no explicit long-range electrostatics. PET-MAD's energies favour large dipoles more than r²SCAN's do, so it probably exaggerates differences between layers. The slab's free faces can set its gap. The melt's height is fixed by an assumed volume for each oxide, which the added thickness mostly repeats.", "note": "This is one small glass. Its step scatters from glass to glass by 0.6 to 1.2 V, depending on the layer, so only the mean of many is a prediction. A state's shares are as the DFT code divides it among the atoms, and another division would give other shares.", "zero_of_the_shifts": "The blank only adds HfO₂ to HfO₂, which should shift nothing, yet its vacuum step lies 0.26 ± 0.05 V from that of the stack with no layer, for an unknown cause. So the zero of these shifts is unsure by about that much, and those from the blank were mostly more negative than the measured ones.", "r2SCAN": {"vacuum_step_hafnia_less_silica_eV": -3.157, "slab_gap_eV": 0.482, "highest_filled_state_shares": {"O": 0.95, "Si": 0.03, "Hf": 0.0, "Be": 0.01, "Tc": 0.0}, "lowest_empty_state_shares": {"O": 0.5, "Si": 0.0, "Hf": 0.02, "Be": 0.0, "Tc": 0.47}, "threshold_shift_V": 1.154, "largest_force_left_eV_per_angstrom": 0.116, "dopants": {"Be": {"effective_coordination_number": 2.77, "oxygen_bond_angstrom": 1.543, "share_of_its_oxygens_on_Si": 1.0, "share_of_its_oxygens_on_Hf": 0.2}, "Tc": {"effective_coordination_number": 4.01, "oxygen_bond_angstrom": 1.735, "share_of_its_oxygens_on_Si": 0.12, "share_of_its_oxygens_on_Hf": 0.4}}, "Si_O_Si_bridges": 43, "oxygens_on_one_Si": 10, "O_O_bonds": 0}, "structure_from_the_learned_potentials": {"cell_angstrom": [10.5, 10.5, 32.0], "elements": "O O Si O Si Si Si O O O O Si O O O O O O O Si O Si O Si O Si Si O O Si O Si O O O O O Si O O Si O Si Si O O Si O O O O Si Si O O O Si O Si O O O O O O O O Si O Si Si O Hf O O Hf O Hf O O Hf O Hf O O O O O Hf Hf O O Hf O O O O Hf O O Hf O O O O O O O Hf Hf O O O O Hf O Hf O Hf Hf O O Hf Hf Hf O O Hf O O Hf O Hf O O O O Hf O Hf O O O O Be O O O Tc O O O Tc O Be O O O Tc O Tc O Tc O O O Tc O O O O O O O O", "tags": "0111000110110110100101010110110110111100010001011111101100011000100111012211111112222121122112112121121111221221212222211222112122222111221121211111111111111111111111111111111", "positions_angstrom": [[1.367, 3.552, 9.264], [1.513, 4.753, 11.567], [6.811, 4.945, 9.809], [4.505, 4.191, 12.636], [2.68, 0.043, 7.469], [1.785, 3.06, 7.767], [7.221, 2.867, 6.152], [4.822, 8.242, 15.476], [8.825, 8.673, 11.007], [1.906, 1.447, 7.7], [6.702, 10.176, 11.707], [5.893, 1.012, 15.579], [5.672, 4.278, 8.856], [0.677, 6.414, 13.327], [4.173, 4.226, 17.034], [3.459, 10.0, 8.815], [6.513, 0.534, 14.187], [0.466, 3.497, 6.842], [2.461, 7.602, 8.794], [2.864, 0.702, 16.05], [6.526, 1.433, 5.751], [1.055, 7.942, 13.655], [8.234, 2.994, 7.505], [7.935, 9.992, 10.692], [9.153, 5.465, 6.775], [5.564, 5.448, 12.486], [9.716, 1.674, 12.02], [6.089, 9.77, 6.985], [8.96, 0.722, 10.943], [5.677, 0.187, 12.819], [8.081, 5.749, 9.093], [10.435, 8.474, 10.916], [0.342, 2.464, 11.203], [5.876, 3.805, 6.365], [5.91, 7.629, 17.892], [0.195, 6.876, 10.761], [5.958, 5.806, 10.913], [1.608, 3.35, 10.799], [10.291, 7.312, 8.088], [7.688, 7.738, 7.563], [4.943, 3.433, 7.676], [0.1, 1.018, 13.199], [8.811, 6.591, 7.896], [9.366, 3.856, 6.622], [3.839, 0.305, 6.321], [3.688, 8.514, 10.929], [5.399, 0.698, 6.717], [2.566, 2.446, 13.374], [9.394, 5.006, 12.068], [6.97, 4.785, 13.076], [3.114, 2.77, 10.914], [0.301, 5.742, 11.916], [8.105, 4.054, 12.179], [5.242, 8.067, 8.775], [7.528, 3.778, 10.681], [9.102, 6.349, 16.987], [3.756, 8.474, 9.346], [8.5, 3.417, 5.233], [6.584, 8.789, 8.152], [4.964, 1.578, 12.393], [10.324, 3.768, 21.143], [1.533, 9.385, 7.172], [3.312, 3.668, 7.466], [7.314, 9.8, 9.201], [4.598, 9.507, 13.106], [0.505, 9.265, 9.565], [5.182, 1.82, 7.908], [1.73, 1.006, 13.316], [8.598, 2.616, 12.733], [3.836, 2.751, 12.368], [1.046, 8.33, 8.351], [0.586, 8.826, 12.37], [8.528, 9.515, 25.233], [5.03, 0.451, 26.76], [2.35, 1.838, 17.098], [1.736, 10.417, 21.123], [9.016, 7.062, 19.606], [2.023, 8.155, 16.246], [1.886, 0.398, 19.141], [5.068, 4.026, 23.132], [10.394, 8.114, 22.534], [10.276, 5.383, 24.951], [1.524, 4.264, 25.237], [3.278, 0.127, 24.948], [3.276, 5.375, 24.942], [9.942, 6.263, 21.902], [10.278, 0.132, 24.94], [5.034, 1.568, 22.589], [3.355, 2.697, 22.583], [6.778, 6.851, 26.333], [1.526, 0.449, 26.761], [2.65, 8.041, 14.098], [6.628, 8.021, 22.605], [1.523, 2.891, 26.711], [2.583, 6.332, 16.579], [3.287, 4.335, 21.36], [5.023, 2.893, 26.715], [10.148, 2.533, 22.707], [3.276, 2.849, 24.755], [8.47, 1.508, 22.459], [2.81, 5.581, 18.37], [8.525, 5.703, 26.767], [6.452, 2.44, 16.114], [1.502, 3.917, 23.178], [1.654, 9.342, 23.078], [4.822, 9.852, 18.77], [10.276, 8.106, 24.754], [6.777, 8.104, 24.75], [6.742, 2.524, 22.683], [10.278, 6.853, 26.339], [5.027, 5.702, 26.756], [2.542, 3.525, 19.079], [10.278, 2.856, 24.753], [8.521, 4.052, 23.069], [3.278, 6.848, 26.33], [3.277, 8.1, 24.746], [10.279, 1.599, 26.335], [6.779, 0.132, 24.943], [6.778, 1.597, 26.338], [3.365, 8.06, 22.726], [1.498, 5.97, 19.738], [8.528, 0.45, 26.761], [1.527, 9.514, 25.232], [3.278, 1.598, 26.339], [8.554, 4.973, 21.149], [5.065, 9.227, 23.148], [8.527, 8.145, 26.706], [1.314, 5.203, 21.525], [5.026, 8.143, 26.704], [8.529, 2.891, 26.708], [5.027, 4.26, 25.236], [6.778, 5.379, 24.945], [8.528, 4.266, 25.238], [0.568, 8.155, 17.833], [5.85, 8.334, 20.67], [8.315, 8.896, 17.661], [1.529, 8.143, 26.705], [5.028, 9.514, 25.232], [4.818, 6.706, 22.633], [5.219, 5.201, 21.367], [1.529, 5.702, 26.762], [6.326, 10.304, 16.622], [6.772, 2.853, 24.758], [8.858, 4.488, 19.136], [4.26, 7.966, 13.687], [4.597, 1.787, 18.46], [4.314, 1.192, 15.5], [3.282, 8.965, 20.865], [5.867, 4.035, 16.825], [8.48, 8.786, 22.965], [3.166, 7.765, 18.505], [1.859, 0.46, 14.843], [2.974, 1.861, 18.894], [2.425, 0.154, 12.18], [3.424, 9.567, 11.964], [1.333, 1.441, 22.38], [6.487, 4.267, 18.355], [7.096, 6.272, 21.686], [9.87, 3.706, 17.905], [3.01, 9.785, 16.771], [4.526, 8.375, 19.455], [6.377, 5.31, 15.881], [9.402, 7.628, 18.037], [4.502, 6.088, 19.66], [1.766, 6.848, 22.578], [8.968, 3.498, 16.5], [6.226, 8.489, 16.407], [5.031, 6.726, 13.251], [0.413, 8.326, 15.09], [7.401, 7.854, 15.432], [3.198, 1.626, 20.75], [0.826, 4.57, 17.556], [0.138, 9.304, 20.987], [10.278, 2.185, 18.496], [6.735, 3.784, 21.071]]}, "structure_after_r2SCAN": {"cell_angstrom": [10.5, 10.5, 32.0], "elements": "O O Si O Si Si Si O O O O Si O O O O O O O Si O Si O Si O Si Si O O Si O Si O O O O O Si O O Si O Si Si O O Si O O O O Si Si O O O Si O Si O O O O O O O O Si O Si Si O Hf O O Hf O Hf O O Hf O Hf O O O O O Hf Hf O O Hf O O O O Hf O O Hf O O O O O O O Hf Hf O O O O Hf O Hf O Hf Hf O O Hf Hf Hf O O Hf O O Hf O Hf O O O O Hf O Hf O O O O Be O O O Tc O O O Tc O Be O O O Tc O Tc O Tc O O O Tc O O O O O O O O", "tags": "0111000110110110100101010110110110111100010001011111101100011000100111012211111112222121122112112121121111221221212222211222112122222111221121211111111111111111111111111111111", "positions_angstrom": [[1.367, 3.552, 9.264], [1.573, 4.636, 11.587], [6.849, 4.902, 9.785], [4.613, 4.09, 12.581], [2.68, 0.043, 7.469], [1.785, 3.06, 7.767], [7.221, 2.867, 6.152], [5.18, 7.985, 15.785], [8.857, 8.546, 10.949], [1.906, 1.447, 7.7], [6.757, 10.059, 11.692], [6.176, 0.808, 15.611], [5.672, 4.278, 8.856], [0.754, 6.33, 13.311], [4.887, 4.17, 17.313], [3.459, 10.0, 8.815], [6.675, 0.398, 14.157], [0.466, 3.497, 6.842], [2.461, 7.602, 8.794], [3.158, 0.578, 16.196], [6.526, 1.433, 5.751], [1.164, 7.85, 13.629], [8.234, 2.994, 7.505], [7.994, 9.897, 10.68], [9.153, 5.465, 6.775], [5.676, 5.336, 12.47], [9.834, 1.573, 12.088], [6.089, 9.77, 6.985], [9.063, 0.561, 11.078], [5.774, 0.086, 12.819], [8.081, 5.749, 9.093], [10.478, 8.411, 10.905], [0.458, 2.292, 11.206], [5.876, 3.805, 6.365], [6.543, 7.322, 18.03], [0.323, 6.828, 10.749], [6.036, 5.755, 10.923], [1.666, 3.249, 10.779], [10.291, 7.312, 8.088], [7.688, 7.738, 7.563], [4.943, 3.433, 7.676], [0.206, 1.038, 13.354], [8.811, 6.591, 7.896], [9.366, 3.856, 6.622], [3.839, 0.305, 6.321], [3.678, 8.52, 10.945], [5.399, 0.698, 6.717], [2.692, 2.426, 13.435], [9.458, 4.97, 12.0], [7.07, 4.675, 13.067], [3.161, 2.645, 10.921], [0.386, 5.671, 11.884], [8.197, 3.985, 12.124], [5.242, 8.067, 8.775], [7.58, 3.719, 10.643], [9.676, 6.187, 17.3], [3.756, 8.474, 9.346], [8.5, 3.417, 5.233], [6.584, 8.789, 8.152], [5.027, 1.464, 12.423], [11.142, 3.357, 21.456], [1.533, 9.385, 7.172], [3.312, 3.668, 7.466], [7.314, 9.8, 9.201], [4.703, 9.399, 13.123], [0.505, 9.265, 9.565], [5.182, 1.82, 7.908], [1.834, 1.015, 13.508], [8.712, 2.57, 12.708], [3.915, 2.661, 12.362], [1.046, 8.33, 8.351], [0.606, 8.754, 12.389], [9.384, 9.052, 25.54], [5.886, -0.012, 27.067], [2.842, 1.602, 17.432], [2.59, 10.021, 21.393], [9.656, 7.346, 19.776], [2.376, 7.983, 16.152], [2.584, 0.105, 19.454], [5.919, 3.612, 23.417], [11.241, 7.714, 22.822], [11.132, 4.92, 25.258], [2.38, 3.801, 25.544], [4.134, -0.336, 25.255], [4.133, 4.912, 25.249], [10.751, 5.899, 22.119], [11.134, -0.33, 25.247], [5.856, 1.152, 22.87], [4.196, 2.308, 22.864], [7.634, 6.388, 26.64], [2.382, -0.014, 27.068], [2.812, 7.888, 14.001], [7.474, 7.622, 22.895], [2.38, 2.428, 27.018], [3.019, 6.285, 16.863], [4.134, 3.971, 21.65], [5.879, 2.43, 27.022], [11.001, 2.099, 23.012], [4.132, 2.386, 25.062], [9.309, 1.107, 22.754], [3.46, 5.407, 18.548], [9.381, 5.24, 27.074], [6.863, 2.192, 16.17], [2.351, 3.504, 23.465], [2.516, 8.92, 23.39], [5.65, 9.478, 19.051], [11.133, 7.643, 25.061], [7.633, 7.641, 25.057], [7.563, 2.101, 22.976], [11.134, 6.39, 26.646], [5.883, 5.239, 27.063], [3.276, 3.264, 19.38], [11.134, 2.394, 25.06], [9.368, 3.623, 23.407], [4.134, 6.385, 26.637], [4.133, 7.638, 25.053], [11.135, 1.136, 26.642], [7.635, -0.331, 25.25], [7.634, 1.134, 26.645], [4.197, 7.642, 23.03], [2.273, 5.666, 20.044], [9.385, -0.013, 27.068], [2.383, 9.052, 25.539], [4.134, 1.135, 26.646], [9.368, 4.538, 21.528], [5.907, 8.797, 23.452], [9.383, 7.682, 27.013], [2.136, 4.804, 21.791], [5.883, 7.68, 27.011], [9.385, 2.428, 27.015], [5.883, 3.797, 25.543], [7.634, 4.916, 25.252], [9.384, 3.804, 25.545], [1.057, 8.185, 17.835], [6.661, 7.97, 20.951], [8.734, 8.787, 17.599], [2.386, 7.68, 27.012], [5.885, 9.051, 25.539], [5.664, 6.292, 22.936], [6.043, 4.825, 21.638], [2.386, 5.239, 27.069], [6.66, 10.092, 16.614], [7.628, 2.39, 25.064], [9.699, 4.463, 19.483], [4.34, 7.842, 13.41], [5.208, 1.458, 18.562], [4.602, 1.071, 15.623], [4.127, 8.583, 21.178], [6.547, 3.768, 17.041], [9.331, 8.374, 23.29], [3.898, 7.514, 18.84], [2.025, 0.581, 15.08], [3.636, 1.59, 19.146], [2.478, 0.07, 12.421], [3.47, 9.553, 12.013], [2.194, 1.027, 22.694], [7.266, 3.783, 18.548], [7.925, 5.888, 21.96], [10.571, 3.561, 18.214], [3.318, 9.59, 16.764], [5.338, 7.992, 19.731], [7.206, 4.994, 16.134], [9.907, 7.636, 18.126], [5.295, 5.852, 19.961], [2.59, 6.43, 22.867], [9.599, 3.332, 16.863], [6.672, 8.255, 16.53], [5.16, 6.604, 13.275], [0.668, 8.205, 15.128], [7.756, 7.624, 15.449], [4.013, 1.318, 20.979], [1.572, 4.318, 17.792], [0.996, 8.931, 21.311], [10.905, 2.046, 18.855], [7.562, 3.388, 21.373]]}, "run_times": ["melt and quench of 2 cells with the learned potential PET-MAD, 64 runs (175 atoms): 2,237 to 7,540 s each on 4 vCPUs (AMD EPYC, Intel Xeon).", "r²SCAN relaxation, 126 runs (175 atoms): 213 to 1,659 s each on 16 vCPUs (AMD EPYC, Intel Xeon).", "HSE06 single point, 3 runs (175 atoms): 982 to 1,616 s each on 16 vCPUs (AMD EPYC, Intel Xeon)."]}